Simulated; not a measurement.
{"formula": "BaCd3Br8", "space_group": "R-3m", "property": "effective masses", "method": {"name": "r²SCAN+rVV10 without spin–orbit coupling or phonons, as the bare bands' conductivity masses, averaged over each edge's carriers at 300 K", "program": "The DFT code and BoltzTraP2 26.3.1", "known_error": "In our tests against HSE06 with spin–orbit coupling, r²SCAN's mean masses were 8% off for the electrons of 12 semiconductors and 13% off for the holes of nine, which were mostly too light."}, "notes": ["A carrier's mass is the harmonic mean over directions.", "The distance to the next band is the least at one k-point, among the states within 0.1 eV of the edge.", "Coordinates of k are in the reciprocal axes of the conventional cell.", "The remaining notes are on the crystal's structure and ground state.", "The gap of a halide in r²SCAN+rVV10 is typically 25 to 35% too narrow, by our tests."], "caution": "Some of these results are doubtful; see the notes after them.", "values": {"electron_mass_mₑ": 0.34, "electron_masses_by_direction_mₑ": {"in the ab plane": 0.33, "along c": 0.36}, "electron_density_of_states_mass_mₑ": 0.33, "effective_density_of_conduction_states_at_300_K_per_cm3": 4.7e+18, "conduction_bottom_at": "Γ", "distance_to_the_next_conduction_band_eV": 0.72, "hole_mass_mₑ": 1.8, "hole_masses_by_direction_mₑ": {"in the ab plane": 2.8, "along c": 1.1}, "hole_density_of_states_mass_mₑ": 8.4, "effective_density_of_valence_states_at_300_K_per_cm3": 6.1e+20, "valence_top_at": "zone-boundary point k = (0, 0.5, 1)", "distance_to_the_next_valence_band_eV": 0.0}, "structure": {"cell": {"a": 8.423, "c": 18.663}, "sites": [["Ba", "3a", 0, 0, 0], ["Cd", "9e", 0.5, 0, 0], ["Br", "6c", 0, 0, 0.2501], ["Br", "18h", 0.1478, 0.8522, 0.5826]], "relaxed_in": "r²SCAN+rVV10", "starting_structure": "a calculated one from the Alexandria database"}, "ground_state": {"method": "r²SCAN+rVV10", "program": "dft", "energy_above_hull_meV_per_atom": 86, "magnetic_order": "none"}, "notes_on_the_results": {"notes": ["With spin–orbit coupling the valence top is at Γ, so the holes' masses may differ from these."]}, "run_times": {"this_property": ["r²SCAN+rVV10 single point with band energies (12 atoms, 3×3×3 k-mesh, bands at 26 k-points): 16 s on 4 vCPUs (Intel Xeon).", "r²SCAN+rVV10 single point with band energies, 5 runs (12 atoms, 3×3×3 k-mesh): from 12 s (bands at 165 k-points) to 25 s (bands at 272 k-points) on 16 vCPUs (Intel Xeon), summing to 92 s.", "BoltzTraP2, band interpolation and Boltzmann transport (12 atoms, 10 bands, 692 irreducible k-points): 21 s on 4 vCPUs (AMD EPYC).", "Together these used 27 vCPU-minutes."]}}